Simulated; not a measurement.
{"formula": "Ca2CuO2Br", "space_group": "R-3m", "property": "refractive index and optical absorption", "method": {"name": "r²SCAN by independent particles, moved to HSE06's gap, without excitons, local fields, phonons or spin–orbit coupling", "program": "dft", "known_error": "In our tests on 54 crystals with direct gaps over 1.2 eV, it missed the refractive index measured below the gap by 3% on average, while Abbe numbers were about a quarter too high, and absorption near the edge was often only half the measured."}, "notes": ["Coordinates of k are in the reciprocal axes of the conventional cell.", "The remaining notes are on the crystal's structure and ground state.", "r²SCAN binds monovalent Cu in oxides too weakly against divalent Cu and the metal, by about 0.1 eV for each Cu atom in our test against measurement. So it makes Cu₂O unstable against CuO and Cu, though the real one is stable.", "r²SCAN puts Cu's and Ag's filled d levels too high, so such a compound's gap is typically 0.8 to 1.5 eV too narrow, and can close."], "structure": {"cell": {"a": 3.772, "c": 27.732}, "sites": [["Ca", "6c", 0, 0, 0.2463], ["Cu", "3a", 0, 0, 0], ["O", "6c", 0, 0, 0.065], ["Br", "3b", 0, 0, 0.5]], "relaxed_in": "r²SCAN", "starting_structure": "a calculated one, made by putting other elements into a structure from the Materials Project or the Crystallography Open Database and relaxing it with the learned potential PET-OMat"}, "values": {"refractive_index_at_long_wavelengths": 1.9, "electronic_permittivity": 3.62, "refractive_index_at_589_nm": 1.96, "refractive_index_at_589_nm_by_polarisation": {"across c": 1.99, "along c": 1.9}, "birefringence_at_long_wavelengths": 0.068, "birefringence_at_589_nm": 0.091, "abbe_number": 21, "onset_of_direct_absorption_at_1_per_μm_eV": 4.3, "onset_above_band_gap_eV": 0.11, "onset_of_direct_absorption_at_10_per_μm_eV": 4.39, "direct_absorption_at_589_nm_per_μm": 0, "efficiency_of_an_ideal_solar_cell_0.5_μm_thick_by_direct_absorption_percent": 0.0}, "ground_state": {"method": "r²SCAN", "program": "dft", "energy_above_hull_meV_per_atom": 18, "magnetic_order": "none"}, "notes_on_the_results": {"notes": ["Every transition is moved up by 1.14 eV, which makes the least direct gap 4.25 eV, as in HSE06. The band gap in HSE06 is 4.19 eV, and without phonons nothing is absorbed between the two.", "The transition across r²SCAN's least direct gap, at the zone-boundary point k = (0.5, 0, 0.5), is weak: its Kane energy 2|p|²/m is 0.02 eV, as a mean over polarisations (0.04 across c and 0.00 along c). The first transition at that point whose mean Kane energy is 1 eV or more lies 0.07 eV higher.", "The polarisations' onsets lie close together: their spread, from where one reaches 1 per μm to where all do, is 0.02 eV.", "Up to 11 eV, the mean ε₂, smoothed by 0.1 eV, has peaks of 5.1 at 4.9 eV, 3.5 at 7.2 eV and 5.9 at 9.2 eV.", "The onsets share the error of HSE06's gap. In our tests on crystals other than halides to which it gave 4 to 6 eV, HSE06 missed 14 measured band gaps by 0.4 eV on average, nearly always too narrow, and 28 edges of absorption by as much, either way."]}, "run_times": {"this_property": ["HSE06 single point with band energies, 2 runs (6 atoms, 50 k-points): 8 s (bands at 2 k-points) and 14 s (bands at 1 k-point) on 16 vCPUs (Intel Xeon).", "r²SCAN single point with independent-particle optics (6 atoms, 169 k-points, 62 bands, k·p interpolation between the k-points): 30 s on 4 vCPUs (Intel Xeon).", "r²SCAN single point with independent-particle optics (6 atoms, 169 k-points, 1 k-point for the optics, 22 empty bands): 7 s on 4 vCPUs (Intel Xeon).", "Together these used 8.3 vCPU-minutes."]}}